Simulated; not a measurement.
{"formula": "Mn5Rh6Sb", "space_group": "Immm", "property": "Bader charges", "method": {"name": "r²SCAN, with Bader's analysis of the density", "program": "our DFT code", "known_error": "In our tests on over 100 crystals, our DFT code's and VASP's mean charges of an element differed by 0.01 e in the median, and by about 0.3 e at most, in perchlorates, where our DFT code's match a calculation with all the electrons."}, "notes": ["A Bader charge is not an oxidation state: in a salt it's usually smaller, and in an alloy it also counts how the atoms share the space.", "Our own script averages the atoms' charges, and gives any maximum of the density on a bond between two like atoms of a non-metal or metalloid to those atoms.", "Electrons between the atoms, as in an electride, count as an atom's unless the density has a maximum there.", "The values leave out spin–orbit coupling.", "The remaining notes are on the crystal's structure and ground state.", "r²SCAN can give a metal moments that are too large, or that the real one lacks, and can choose the wrong order.", "r²SCAN's large moments on Mn made several metals' volumes over 5% too large in our tests."], "structure": {"cell": {"a": 4.337, "b": 6.128, "c": 13.035}, "sites": [["Mn", "2a", 0, 0, 0], ["Mn", "4i", 0, 0, 0.329], ["Mn", "4j", 0.5, 0, 0.1671], ["Rh", "4h", 0, 0.2518, 0.5], ["Rh", "8l", 0, 0.2492, 0.1668], ["Sb", "2d", 0.5, 0, 0.5]], "relaxed_in": "r²SCAN", "starting_structure": "a calculated one from the Alexandria database"}, "values": {"mean_charges_e": {"Mn": 0.83, "Rh": -0.78, "Sb": 0.53}, "mean_basin_volumes_Å3": {"Mn": 10.6, "Rh": 17.4, "Sb": 15.8}}, "ground_state": {"method": "r²SCAN", "program": "our DFT code", "energy_above_hull_meV_per_atom": 0, "magnetic_order": "ferromagnetic"}, "run_times": {"this_property": ["Our DFT code, r²SCAN single point with Bader charges (12 atoms, 540 k-points, spin-polarised): 36 s on 16 vCPUs (AMD EPYC)."]}}